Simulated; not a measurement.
{"formula": "RuCu3Zn4", "space_group": "P4/mmm", "property": "optical response and colour of a metal", "method": {"name": "r²SCAN", "program": "dft", "known_error": "In our tests on 21 metals, its reflectance near 633 nm missed the measured one by 4 percentage points in the median, but by 19 to 28 in copper, TiN and AuAl₂, and in an earlier test by 38 in VN."}, "notes": ["The spectrum is that of independent particles, without local fields or spin–orbit coupling. The free electrons' damping isn't calculated, but taken as 0.1 eV. The transitions between bands are smeared by 0.1 eV, and their lifetimes, which would smooth peaks and dips, are left out.", "A reflectance is a flat surface's at normal incidence, and the colour is that of its mirror reflection in daylight. They and ε are means over polarisations. The film is free-standing and has that mean ε, and the sunlight is AM1.5G. The sphere is far smaller than the wavelength, and a value for a range is a mean over photon energy.", "r²SCAN puts the filled d bands of Cu too high, so any transitions from them begin too low, in a true metal by some tenths of an eV.", "The lowest plasmon is taken as the first energy at which ε₁ rises through zero with an ε₂ under 2, or under 5 if that zero is sharp. The strongest peak of energy loss can lie far higher. Over 8 eV ε₁ often grazes zero, so the plasmon can be many eV wide, and another zero could have counted. Its energy hasn't been tested against measurement."], "structure": {"cell": {"a": 3.941, "c": 6.538}, "sites": [["Ru", "1a", 0, 0, 0], ["Cu", "1b", 0, 0, 0.5], ["Cu", "1c", 0.5, 0.5, 0], ["Cu", "1d", 0.5, 0.5, 0.5], ["Zn", "4i", 0, 0.5, 0.254]], "relaxed_in": "r²SCAN", "starting_structure": "a calculated one from the Alexandria database"}, "values": {"unscreened_plasma_energy_of_free_electrons_eV": 4.88, "least_unscreened_plasma_energy_over_polarisations_eV": 4.73, "polarisation_of_plasmon_and_onset": "none, as they are those of the mean ε", "lowest_plasmon_eV": 13.99, "interband_onset_eV": null, "reflectance_percent": {"450 nm": 56, "550 nm": 59, "633 nm": 60, "650 nm": 60}, "permittivity_at_633_nm": {"ε1": -5.2, "ε2": 23}, "interband_ε2": {"0.5 eV": 61, "0.75 eV": 57, "1 eV": 49, "1.25 eV": 27, "1.5 eV": 19, "2 eV": 22, "3 eV": 10, "5 eV": 8.5}, "plasmonic_quality_−ε1/ε2_at_633_nm": 0.23, "colour_CIELAB": {"L*": 81, "a*": 0, "b*": 3, "C*": 3}, "sunlight_absorbed_by_an_opaque_piece_percent": 36, "daylight_through_a_10_nm_film_percent": 22, "width_of_hyperbolic_range_eV": 0.0, "absorption_of_a_small_sphere_in_water_um2_per_um3": {"400 to 700 nm": 18, "700 to 1350 nm": 5.0}, "mean_interband_ε2_from_800_to_2500_nm": 41}, "ground_state": {"method": "r²SCAN", "program": "dft", "energy_above_hull_meV_per_atom": 34, "magnetic_order": "none"}, "notes_on_the_results": {"notes": ["The free electrons' plasma energy is 4.88 eV (5.0 across c and 4.7 along c). With the transitions between bands, the lowest plasmon lies at 13.99 eV, where the mean ε₁ rises through zero and ε₂, with the free electrons' part, is 1.3.", "The mean ε₂ of the transitions between bands is already over 1 at 0.3 eV, the lowest energy that is looked at, so no onset is given. A clear window, in which it stays under 1 just above the plasmon, is looked for only where the plasmon lies under 5 eV.", "At 633 nm, depending on the polarisation, it reflects 59% across c and 63% along c, a contrast of 3 points by the unrounded values.", "The absorption of a small sphere of it in water has no strong, clear peak between 0.5 and 5 eV, but rises to 52 μm² per μm³ by 5 eV. The sphere's plasmon needs ε₁ near −3.5 and a small ε₂.", "From 3.87 eV to 5.29 eV, ε₁ is negative for one polarisation and positive for another, and that is the widest of several such stretches. But to count as hyperbolic it has to be larger in size than ε₂ in both, and no such range is 0.05 eV wide. Within that stretch it comes nearest at 5.08 eV, where ε is 1.4 + 8.8i across c and −4.0 + 8.3i along c."]}, "run_times": {"this_property": ["r²SCAN single point with independent-particle optics (8 atoms, 576 k-points, 101 bands, k·p interpolation between the k-points): 52 s on 4 vCPUs (AMD EPYC)."]}}